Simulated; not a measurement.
{"formula": "Ga3AlAs4", "space_group": "P-43m", "property": "a dopant's or impurity's charge states, levels and formation energy", "of": {"defect": "Sc on Al's site"}, "series": ["Guests on Al's site in Ga3AlAs4 (P-43m)", "Sc on Al's site in different crystals"], "results": {"r²SCAN": {"method": {"name": "r²SCAN supercell at one k-point, searched from several starting structures in PBEsol, corrected for its size, and set against HSE06's band edges, with the energies of the states that are stable or nearly so from a larger supercell of 96 atoms at four k-points", "program": "VASP 6.6.1 for the supercells and the alignment of the band edges, and our DFT code for the host's permittivities, gap in HSE06 and competing phases, with our own scripts for the search, the relaxations and the size correction", "known_error": "As it's run here, against 16 measured levels of s and p elements on a site (12 in Si or Ge), this method was 0.09 eV off on average, or 7% of the gap (34% at worst), where guessing mid-gap is 31% off. That passed our mark. It gave no value for 2 more. The tests of the method as it's run here weren't blind: the calculation, and our rules for which values count, were refined after results on those cases had been seen, though nothing was fitted to them. Formation energies were checked only for 8 interstitial 3d metals in Si, and were 0.43 eV (16%) from measured ones on average, and mostly too low.", "formation_energies": "They are VASP's, all lowered by 0.02 eV, which is our DFT code's difference from it on single points at a charge of 0, each with its own elements. That is because VASP's PAW files here are lighter."}, "values": {"host_band_gap_in_HSE06_eV": 1.67, "stable_charges": [0], "transition_levels": [], "formation_energy_with_fermi_level_at_valence_band_top_eV": {"0": 1.64, "-1": 3.66}, "formation_energy_with_fermi_level_in_mid_gap_eV": 1.64, "growth_for_these_energies": {"favours_the_defect": "most", "chemical_potentials_from_elements_at_0_K_eV": {"Sc": -3.19, "Al": -1.25}, "in_equilibrium_with": ["solid AlAs from the Materials Project", "solid ScAs from the Materials Project"]}}, "bader_charges": {"method": "Bader's partition of r²SCAN's density in our DFT code, on VASP's structures and spins, in units of e. They are usually much smaller than formal charges.", "by_the_cell's_charge": {"0": {"guest": 1.68, "atom_that_it_replaces": 2.1, "nearest_neighbours": [{"element": "As", "count": 4, "mean_charge": -1.01, "in_the_perfect_crystal": -1.1}]}}}, "second_code": {"method": "Our DFT code repeated the stable states in r²SCAN as single points on VASP's structures and spins, with its own PAW files and its own energies of the elements. It then searched each for a lower electronic state, with the spin free and the atoms held. The structures, the band edges, any change in a larger supercell and any hydrogen-like estimate are taken from the first calculation, so those aren't checked.", "formation_energy_from_the_elements_in_mid_gap": {"VASP_eV": -0.29, "dft_eV": -0.3, "difference_as_percent": -5.9}, "search_by_charge": {"0": "It found no state more than 0.05 eV lower."}}}, "HSE06": {"method": {"name": "HSE06 supercell at one k-point, with the atoms relaxed from where r²SCAN left them after a search in PBEsol, and corrected for its size, with r²SCAN's changes of energy in a larger supercell of 96 atoms at four k-points", "program": "Our DFT code, after the semilocal runs in VASP 6.6.1, with our own scripts for the search, the relaxations and the size correction", "known_error": "As it's run here, against 18 measured levels of s and p elements on a site (13 in Si or Ge), this method was 0.08 eV off on average, or 9% of the gap (36% at worst), and mostly too high, where guessing mid-gap is 32% off. That passed our mark. The tests of the method as it's run here weren't blind: the calculation, and our rules for which values count, were refined after results on those cases had been seen, though nothing was fitted to them."}, "values": {"host_band_gap_eV": 1.67, "stable_charges": [0], "transition_levels": []}}, "DD-RSH-CAM": {"method": {"name": "DD-RSH-CAM supercell at one k-point, with the atoms relaxed from where r²SCAN left them after a search in PBEsol, and corrected for its size, with r²SCAN's changes of energy in a larger supercell of 96 atoms at four k-points", "program": "Our DFT code, after the semilocal runs in VASP 6.6.1, with our own scripts for the search, the relaxations and the size correction", "known_error": "As it's run here, against 16 measured levels of s and p elements on a site (13 in Si or Ge), this method was 0.10 eV off on average, or 10% of the gap (42% at worst), and mostly too high, where guessing mid-gap is 31% off. That passed our mark. It gave no value for 2 more. The tests of the method as it's run here weren't blind: the calculation, and our rules for which values count, were refined after results on those cases had been seen, though nothing was fitted to them."}, "values": {"host_band_gap_eV": 1.89, "stable_charges": [0], "transition_levels": []}}}, "agreement": "The functionals r²SCAN, HSE06 and DD-RSH-CAM agree that this defect stays neutral, with no donor or acceptor level. These results aren't independent: the hybrids start from r²SCAN's structures and spins, or from each other's, and try no other charge, and r²SCAN takes HSE06's band edges.", "formation_energy_from_the_elements_in_mid_gap": {"about": "The guest comes from its element at 0 K, and any atom that it replaces returns to its own, so no compound limits their chemical potentials. The Fermi level is in the middle of HSE06's gap, and each method has its own lowest charge there. The elements have r²SCAN's structures and magnetic orders in each method, but for weak moments and moves worth under 0.05 eV, and any change that r²SCAN found in a larger supercell is added in each. Unless it's noted otherwise, the r²SCAN and rev-vdW-DF2 values are VASP's, shifted by our DFT code's difference from it on single points in r²SCAN. The HSE06 value comes from the same code and supercells as its levels, with no dispersion forces. The rev-vdW-DF2 value comes from single points in VASP on r²SCAN's structures and spins, at each charge within 0.5 eV of the lowest in r²SCAN. HSE06's and rev-vdW-DF2's formation energies haven't been checked against measurements. HSE06's value rests on elemental Sc, and a hybrid is poorly suited to a metal with partly filled d bands.", "r²SCAN": {"program": "VASP, shifted towards our DFT code", "charge": 0, "energy_eV": -0.3}, "HSE06": {"program": "our DFT code", "charge": 0, "energy_eV": -0.27, "by_charge_with_fermi_level_at_valence_band_top_eV": {"0": -0.27}}, "rev-vdW-DF2": {"program": "VASP, shifted towards our DFT code", "charge": 0, "energy_eV": -0.04}, "agreement": {"on_the_sign": "too near zero to tell", "spread_eV": 0.26, "spread_as_percent_of_the_mean_size": 128}}, "explaining_quantities": {"about": "These are for the first supercell, and the charges that came out stable, except those whose energy is only an estimate. Each functional relaxes from the last one's structure, and stops once it's predicted to gain under 8 meV more (16 in r²SCAN, after its first step), so distances may be a few hundredths of an Å off its own minimum, or still the last one's. One k-point can split bonds that should be equal, by as much as 6% for a soft centre in a narrow gap, and so a splitting of that size doesn't show a real distortion. A guest's move off its site may be false too. Orbitals are Kohn–Sham ones at the supercell's one k-point, which misses the band edges, and count from that functional's own valence-band top with no correction for the cell's charge, so they aren't transition levels. The nearest atoms needn't all be bonded.", "host_band_edges_on_r²SCAN's_structure_with_the_mean_potentials_aligned": {"r²SCAN": {"valence_band_top_eV": 0.0, "conduction_band_bottom_eV": 1.28}, "HSE06": {"valence_band_top_eV": -0.18, "conduction_band_bottom_eV": 1.49}}, "host_static_permittivity_in_r²SCAN_principal_values": [12.6, 12.6, 12.6], "r²SCAN": {"moments_and_shares": "within VASP's atomic spheres", "nearest_atoms_of_the_replaced_atom_Å": {"As": [2.45, 2.45, 2.45, 2.45]}, "by_charge": {"0": {"no_atom_moved_in_this_functional": true, "nearest_atoms_Å": {"As": [2.58, 2.58, 2.58, 2.58]}, "guest_off_its_site_Å": 0.02, "largest_move_of_a_host_atom_Å": 0.15, "the_cell's_moment_μB": 0, "highest_filled_orbital": {"eV": -0.62, "percent_on_the_guest": 7}, "lowest_empty_orbital": {"eV": 1.74, "percent_on_the_guest": 45}}}}, "HSE06": {"moments_and_shares": "Hirshfeld's and Voronoi's, in our DFT code", "nearest_atoms_of_the_replaced_atom_Å": {"As": [2.45, 2.45, 2.45, 2.45]}, "by_charge": {"0": {"nearest_atoms_Å": {"As": [2.6, 2.6, 2.6, 2.6]}, "guest_off_its_site_Å": 0.02, "largest_move_of_a_host_atom_Å": 0.16, "the_cell's_moment_μB": 0, "highest_filled_orbital": {"eV": -0.67, "percent_on_the_guest": 4}, "lowest_empty_orbital": {"eV": 2.15, "percent_on_the_guest": 18}}}}, "DD-RSH-CAM": {"moments_and_shares": "Hirshfeld's and Voronoi's, in our DFT code", "nearest_atoms_of_the_replaced_atom_Å": {"As": [2.45, 2.45, 2.45, 2.45]}, "by_charge": {"0": {"nearest_atoms_Å": {"As": [2.6, 2.6, 2.6, 2.6]}, "guest_off_its_site_Å": 0.02, "largest_move_of_a_host_atom_Å": 0.16, "the_cell's_moment_μB": 0, "highest_filled_orbital": {"eV": -0.65, "percent_on_the_guest": 4}, "lowest_empty_orbital": {"eV": 2.22, "percent_on_the_guest": 13}}}}}, "structure": {"host": {"relaxed_in": "r²SCAN", "relaxed_by": "our DFT code", "cell": {"a": 5.671}, "sites": [["Ga", "3c", 0, 0.5, 0.5], ["Al", "1a", 0, 0, 0], ["As", "4e", 0.2498, 0.2498, 0.2498]], "starting_structure": "an ordered model of a disordered alloy, made by putting other elements into a structure from the Materials Project or the Crystallography Open Database and relaxing it with the learned potential PET-OMat"}, "defect_in_r²SCAN": {"supercell_vectors_Å": [[-5.671, -5.671, 5.671], [-5.671, 5.671, 5.671], [-5.671, 0.0, -11.342]], "the_16_nearest_atoms_from_the_guest_by_charge_Å": {"0": [["As", 1.51, 1.48, 1.49], ["As", 1.49, -1.51, -1.47], ["As", -1.47, -1.53, 1.48], ["As", -1.48, 1.49, -1.51], ["Ga", -2.84, -0.04, 2.85], ["Ga", -2.85, 2.85, -0.01], ["Ga", 0.02, 2.85, 2.86], ["Ga", -2.85, -0.02, -2.87], ["Ga", 2.88, 2.84, 0.0], ["Ga", 0.01, 2.85, -2.87], ["Ga", 2.87, -0.02, 2.86], ["Ga", 2.87, -0.03, -2.86], ["Ga", -2.85, -2.9, 0.0], ["Ga", 0.02, -2.88, -2.87], ["Ga", 0.02, -2.89, 2.87], ["Ga", 2.88, -2.9, -0.01]]}}}, "notes": {"on all the methods": ["Charges from +2 to −4 were calculated, in a supercell of 48 atoms whose images lie 9.8 Å apart. There, at one mean-value k-point, away from Γ, VASP relaxed 32 defect structures with PBEsol, and then, with r²SCAN, the best at each charge that the defect held. A relaxation stops, often at its first step in the second functional, once it is predicted to gain under 4 meV more in the first or 8 meV in the second (16 after its first step), and that gain is counted. One that runs out of steps may have up to 50 meV left. The size correction (after Kumagai and Oba) uses a static permittivity of 12.6. Of the structures in PBEsol, 8 began from random distortions, at charges of 0 and −1. Where PBEsol left other forms near the best there, the lowest few were relaxed in r²SCAN too. That stage found no clearly lower state that is counted.", "An electron that might trap itself beside it wasn't sought.", "Only the nearest neighbours are listed, so longer bonds may be left out.", "Every value leaves out spin–orbit coupling, which in r²SCAN narrows the host's gap by 0.10 eV (8%).", "The host was relaxed with its symmetry kept. On a coarser k-mesh that both codes took, VASP's gap with the supercell's PAW files differs from our DFT code's in HSE06 by −0.017 eV (−1.0%), and in DD-RSH-CAM by −0.084 eV (−4.5%). The conduction-band bottom is set by our DFT code's gap, so depths below it from VASP's cells would change by as much against VASP's own.", "DD-RSH-CAM's share of exact exchange comes from the electronic permittivity in r²SCAN, and wasn't made self-consistent. Fitted to the screening in the random-phase approximation on r²SCAN's bands, its inverse range is 1.20 Å⁻¹.", "The search can still miss a lower structure. In 91 settled defects of a random sample, twelve further random starting structures at each charge that they held lowered the least energy at some Fermi level by over 0.1 eV in 11, in r²SCAN's first supercell. The median of those falls was 0.4 eV (17% of the gap), and the largest 1.9 eV. Counting unstable charges too, 27 of 424 states fell by over 0.1 eV. This record's values include no such further random structures.", "To scale any error here, 0.1 eV is 6% of this crystal's gap in HSE06. The tests and other runs of ours that the methods' notes cite mostly used earlier builds of the programs."], "on r²SCAN": ["Aligned by the mean electrostatic potential, HSE06's valence-band top lies 0.18 eV below r²SCAN's, and its conduction-band bottom 0.21 eV above r²SCAN's, whose gap is 1.28 eV with the supercell's settings. Unless it is said below, a deep level stays put while those edges move, so its depth changes by that edge's shift.", "With r²SCAN, VASP also relaxed the states that are stable or nearly so in a larger supercell, of 96 atoms whose images lie 13.9 Å apart, and corrected them likewise. That changed their energies by −0.05 eV at 0. In that cell they and the perfect crystal were last relaxed with four k-points in place of one, which by itself changed their energies by up to 0.05 eV. The results include those changes, while the structures are the first cell's. Any other charge takes the change of the nearest one that was repeated. Counting from the valence-band top, the first cell alone gave no level in the gap.", "The defect is neutral at every Fermi level, with no level in the gap. No negative state was found to be stable in the gap (though the crossing (0/−1) lies only 0.35 eV inside the conduction band).", "At a charge of 0, it has 4 As at 2.58 Å, where Al had 4 As at 2.45 Å.", "These energies put the crystal 3 meV per atom above its competing phases of other formulas, which is within the functional's error, so it is taken as level with them, which narrows the chemical potentials' range or fixes them.", "Where Sc has a partly filled d or f shell, its levels are less sure, since r²SCAN misplaces such a shell.", "With the Fermi level at the valence-band top, the formation energy is 6.17 eV at a charge of −2, 9.10 eV at −3 and 11.97 eV at −4. By these runs those charges are never stable, and in a larger cell the defect may not keep them.", "The chemical potentials rest on energies at 0 K in r²SCAN, by our DFT code, of the elements, the host and any competing phases, each relaxed within its symmetry and searched for lower magnetic states in small cells. Those phases were picked from lists of known and predicted crystals by earlier calculations and learned potentials' estimates, so one may have been missed. Unmeasured cells that seem to be only the host with a little of the guest weren't counted.", "The formation energy depends only on the difference between the two chemical potentials, and other pairs may give the same."], "on HSE06": ["Our DFT code then relaxed the perfect cell and five of the defect's structures in HSE06, on the same lattice. The perfect cell's atoms hardly moved. The valence-band top and the gap of 1.67 eV are HSE06's by our DFT code for the crystal's own cell, whose atoms were relaxed likewise, but on a k-mesh and with its symmetry kept. That hardly changed the gap.", "At each structure's end our DFT code searched for a lower electronic state, with the net spin free. The atoms were held in that search, so it can miss a state that is lower only once they have moved. For the states that count it found none more than 0.03 eV lower.", "With r²SCAN, VASP also relaxed the states that are stable or nearly so in a larger supercell, of 96 atoms whose images lie 13.9 Å apart, and corrected them likewise. That changed their energies by −0.05 eV at 0. In that cell they and the perfect crystal were last relaxed with four k-points in place of one, which by itself changed their energies by up to 0.05 eV. HSE06 wasn't run in that cell, and its energies at those charges are given the same changes. Any other charge takes the change of the nearest one that was repeated.", "The defect is neutral at every Fermi level, with no level found in the gap. No positive state was found to be stable in the gap. No negative state was found to be stable in the gap (though the crossing (0/−1) lies only 0.43 eV inside the conduction band).", "Counting from the valence-band top, the study from r²SCAN's energies, in the same gap, has no level in the gap.", "At a charge of 0, it has 4 As at 2.60 Å, where Al had 4 As at 2.45 Å.", "The defect's own relaxation in HSE06 gained 0.00 eV at 0, 0.01 eV at −1, 0.00 eV at −2, 0.01 eV at −3 and 0.00 eV at −4.", "Where Sc has a partly filled d or f shell, its levels are less sure, since its starting structures and spins come from semilocal functionals, and a hybrid too can misplace such a shell."], "on DD-RSH-CAM": ["Our DFT code then relaxed the perfect cell and five of the defect's structures in DD-RSH-CAM, on the same lattice. The perfect cell's atoms moved by up to 0.01 Å, which gained 0.01 eV, and the defect's structures were given the same moves beforehand. The valence-band top and the gap of 1.89 eV are DD-RSH-CAM's by our DFT code for the crystal's own cell, whose atoms were relaxed likewise, but on a k-mesh and with its symmetry kept. That widened the gap by 0.01 eV. DD-RSH-CAM's share of exact exchange falls from 100% at short range to 9% at long range, which is the inverse of the crystal's electronic permittivity, and is half way between at 0.4 Å.", "At each structure's end our DFT code searched for a lower electronic state, with the net spin free. The atoms were held in that search, so it can miss a state that is lower only once they have moved. For the states that count it found none more than 0.03 eV lower.", "With r²SCAN, VASP also relaxed the states that are stable or nearly so in a larger supercell, of 96 atoms whose images lie 13.9 Å apart, and corrected them likewise. That changed their energies by −0.05 eV at 0. In that cell they and the perfect crystal were last relaxed with four k-points in place of one, which by itself changed their energies by up to 0.05 eV. DD-RSH-CAM wasn't run in that cell, and its energies at those charges are given the same changes. Any other charge takes the change of the nearest one that was repeated.", "The defect is neutral at every Fermi level, with no level found in the gap. No positive state was found to be stable in the gap. No negative state was found to be stable in the gap (though the crossing (0/−1) lies only 0.24 eV inside the conduction band).", "Counting from the valence-band top, the study from r²SCAN's energies, in HSE06's gap of 1.7 eV, has no level in the gap.", "At a charge of 0, it has 4 As at 2.60 Å, where Al had 4 As at 2.45 Å.", "The defect's own relaxation in DD-RSH-CAM gained 0.01 eV at 0, 0.01 eV at −1, 0.00 eV at −2, 0.01 eV at −3 and 0.01 eV at −4.", "Where Sc has a partly filled d or f shell, its levels are less sure, since its starting structures and spins come from semilocal functionals, and a hybrid too can misplace such a shell."]}, "run_times": ["HSE06 single point, with a search for lower states, in our DFT code (48 atoms): 113 s on 8 vCPUs (AMD EPYC).", "HSE06 relaxation, with a search for lower states, in our DFT code, 6 runs (48 atoms): 70 to 1,253 s each on 8 vCPUs (AMD EPYC, Intel Xeon).", "HSE06 band edges of the host in our DFT code (8 atoms): 5 s on 16 vCPUs (AMD EPYC).", "HSE06 relaxation of the host's own cell in our DFT code (8 atoms): 14 s on 8 vCPUs (AMD EPYC).", "HSE06 band edges of the host in our DFT code (8 atoms): 12 s on 8 vCPUs (AMD EPYC).", "DD-RSH-CAM single point, with a search for lower states, in our DFT code (48 atoms): 141 s on 8 vCPUs (AMD EPYC).", "DD-RSH-CAM relaxation, with a search for lower states, in our DFT code, 6 runs (48 atoms): 105 to 935 s each on 8 vCPUs (AMD EPYC, Intel Xeon).", "DD-RSH-CAM band edges of the host in our DFT code (8 atoms): 8 s on 16 vCPUs (AMD EPYC).", "DD-RSH-CAM relaxation of the host's own cell in our DFT code (8 atoms): 29 s on 8 vCPUs (Intel Xeon).", "DD-RSH-CAM band edges of the host in our DFT code (8 atoms): 76 s on 8 vCPUs (Intel Xeon).", "HSE06 single point of a reference in our DFT code, 2 runs (1 to 2 atoms): 11 to 18 s each on 8 vCPUs (AMD EPYC).", "r²SCAN single point, with a search for lower states, in our DFT code, 2 runs (48 atoms): 27 to 42 s each on 8 vCPUs (AMD EPYC).", "r²SCAN single point of a reference in our DFT code, 2 runs (1 to 2 atoms): 2 to 13 s each on 8 vCPUs (AMD EPYC)."]}